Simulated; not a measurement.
{"formula": "LiTlSnS2", "space_group": "C2/m", "property": "electric field gradients and quadrupole couplings", "method": {"name": "r²SCAN+rVV10", "program": "our DFT code", "known_error": "In our tests on 74 crystals, 83 quadrupole couplings of various elements lay typically 10% from the measured ones, and within 25% four times in five, though small ones can be far off."}, "notes": ["The gradients are for atoms at rest. Vzz is the tensor's principal value of largest size. A coupling is the size of eQVzz/h, for the isotope's tabulated quadrupole moment Q (Stone, IAEA, INDC(NDS)-0833, 2021). A site's number counts its element's sites in the structure's order.", "Spin–orbit coupling is left out, which can move the gradients at and beside Tl and Sn. In our tests it moved some heavy elements' by next to nothing, and Bi's in Bi₂Se₃ by over half.", "We haven't compared a gradient at Tl with measurement, so the known error doesn't cover it.", "The remaining notes are on the crystal's structure and ground state.", "Without spin–orbit coupling, a narrow gap in r²SCAN+rVV10 of a compound of Sb, Te, Hg or Tl can be too wide as well as too narrow.", "With spin–orbit coupling a gap in r²SCAN+rVV10 is usually too narrow, so it needn't be nearer the real one than the gap without."], "caution": "Some of these results are doubtful; see the notes after them.", "values": {"sites": {"Li": {"Vzz_1e21_V_per_m2": 0.035, "asymmetry": 0.61, "Vzz_axis": "towards a neighbouring S", "isotope": "7Li", "quadrupole_coupling_size_MHz": 0.034, "highest_NQR_line_MHz": 0.018}, "Tl": {"Vzz_1e21_V_per_m2": -10.2, "asymmetry": 0.84}, "Sn": {"Vzz_1e21_V_per_m2": -15.3, "asymmetry": 0.16}, "S1": {"Vzz_1e21_V_per_m2": -9.54, "asymmetry": 0.46, "isotope": "33S", "quadrupole_coupling_size_MHz": 16.0, "highest_NQR_line_MHz": 8.28}, "S2": {"Vzz_1e21_V_per_m2": 9.87, "asymmetry": 0.19, "isotope": "33S", "quadrupole_coupling_size_MHz": 16.6, "highest_NQR_line_MHz": 8.33}}}, "structure": {"cell": {"a": 14.47, "b": 3.909, "c": 8.91, "beta": 103.89}, "sites": [["Li", "4i", 0.2023, 0, 0.4094], ["Tl", "4i", 0.1375, 0, 0.7508], ["Sn", "4i", 0.4403, 0, 0.8145], ["S", "4i", 0.1649, 0, 0.1305], ["S", "4i", 0.3707, 0, 0.5232]], "relaxed_in": "r²SCAN+rVV10", "starting_structure": "a calculated one from the Alexandria database"}, "ground_state": {"method": "r²SCAN+rVV10", "program": "our DFT code", "energy_above_hull_meV_per_atom": 59, "magnetic_order": "none"}, "repeats": [{"of": "a calculation of field gradients", "report": ["Electric field gradients at Li, by VASP in r²SCAN+rVV10, for the crystal at rest. Vzz is the tensor's principal value of largest size, in 10²¹ V/m², and η its asymmetry. C_Q is the size of eQVzz/h, for ⁷Li, which has spin 3/2 and Q = −40 mb. Every atom is held where it was in our DFT code's calculation of the field gradients.", "Li: Vzz = +0.035 towards a neighbouring S and η = 0.85, so ⁷Li has C_Q = 0.034 MHz and its NQR line at 0.019 MHz.", "Vzz at other sites: Tl −7.76 (with η = 0.97, so of unsure sign), Sn −15.0, S1 −9.32, S2 +9.61.", "Spin–orbit coupling is left out, which can move the gradients at and beside Tl and Sn.", "In our tests in r²SCAN, gradients of under 10²¹ V/m² differed between the two codes by 0.09 × 10²¹ or more at one site in ten.", "The number of sites follows from the structure, which the repeat holds, so it isn't checked."]}], "notes_on_the_results": {"notes": ["Where the asymmetry is near 1, Vzz's sign and axis say little."]}, "run_times": {"this_property": ["Our DFT code, r²SCAN+rVV10 single point with electric field gradients (10 atoms, 200 k-points): 10 s on 16 vCPUs (Intel Xeon)."]}}